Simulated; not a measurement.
{"formula": "SrCdCl4", "space_group": "I4_1/a", "property": "band gap", "method": {"name": "HSE06, without phonons or spin–orbit coupling, but for the values that name the coupling", "program": "dft"}, "notes": ["Coordinates of k are in the reciprocal axes of the conventional cell."], "structure": {"origin_choice": 2, "cell": {"a": 6.714, "c": 14.202}, "sites": [["Sr", "4a", 0, 0.25, 0.125], ["Cd", "4b", 0, 0.25, 0.625], ["Cl", "16f", 0.1811, 0.0123, 0.2847]], "relaxed_in": "r²SCAN+rVV10", "starting_structure": "a calculated one, made by putting other elements into a structure from the Materials Project or the Crystallography Open Database and relaxing it with the learned potential PET-OMat"}, "values": {"band_gap_eV": 5.43, "gap_type": "direct", "valence_top_at": "Γ", "conduction_bottom_at": "Γ", "least_direct_gap_eV": 5.43, "band_gap_with_spin_orbit_eV": 5.41}, "ground_state": {"method": "r²SCAN+rVV10", "program": "dft", "energy_above_hull_meV_per_atom": 22, "band_gap_eV": 4.58, "magnetic_order": "none"}, "notes_on_the_results": {"notes": ["The valence bands are as high at the zone-boundary point k = (0, 0, 1), to within 0.01 eV.", "The gap with spin–orbit coupling is HSE06's, less the 0.02 eV that the coupling takes from the gap in r²SCAN on this structure."], "on_the_method": {"known_error": "In our tests on ten ionic halides to which it gave 4 to 6 eV, HSE06 was 1.1 to 2.6 eV narrower than the measured band gap."}}, "run_times": {"this_property": ["HSE06 single point with band energies (12 atoms, 16 k-points, bands at 2 k-points): 9 s on 16 vCPUs (Intel Xeon).", "r²SCAN single point, 2 runs (12 atoms): 8 s (32 k-points) and 9 s (128 k-points) on 4 vCPUs.", "r²SCAN single point with band energies, 2 runs (12 atoms, 32 k-points): 6 s (bands at 6 k-points) and 17 s (bands at 34 k-points) on 4 vCPUs.", "r²SCAN+SOC single point with band energies (12 atoms, 32 k-points, with a search for the band edges over many further k-points): 11 s on 16 vCPUs (Intel Xeon).", "Together these used 8.0 vCPU-minutes.", "Of these, the runs added for a study of the band edges with spin–orbit coupling (methods run: r²SCAN, r²SCAN+SOC) used 5.6 vCPU-minutes.", "A calculation may also rest on runs that weren't added for it."]}}